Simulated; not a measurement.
{"material": "I4/mcm W₅Si₃(100) on Cmcm VB(010)", "family": "joints between two conductors", "design": {"substrate": "VB", "film": "W5Si3", "fit": 1}, "method": "One abrupt interface between two stoichiometric slabs in vacuum, at 0 K, with the film strained to the substrate. Indices are on the axes of each space group's standard setting. Each crystal was relaxed beforehand in r²SCAN+rVV10 in VASP. The learned potential PET-MAD ranked its faces and endings, and with D3 chose the arrangement, and but for magnetic metals and some other magnets set the film's thinning and inner displacements and each slab's far face, which DFT holds as they are. r²SCAN+rVV10 in our DFT code (PAW, 480 eV, dipole correction) relaxed up to 6 Å on each side of the interface, and the same atoms of each slab alone, for up to three pairs of endings. The values are those of the pair with the highest work of separation less the cost of its two cuts, which is the potential's less what the bare slabs gain in DFT.", "check_against_measurements": {"summary": "The works were compared with published values for 30 pairs. The 6 pairs of solid elements, whose values rest on estimated surface energies, were 0.27 J/m² off (root mean square), but the 24 of a metal on a carbide, nitride or boride, mostly measured as liquid drops and then raised by 28% (the median by which the solid metals' calculated surface energies exceed their liquids' measured surface tensions), were 1.3 J/m² too high on average, and their differences hardly beat predicting none (1.15 against 1.26 J/m²). The work functions of 41 faces, nearly all of elements, were 0.31 eV off, and 0.11 eV too low on average. Works between other compounds, and the distance, are unchecked. About a fifth of the library was added after this comparison: most of its magnets, ordered alloys and semimetals, every crystal of over 24 atoms, and those with Pr, Nd or a noble gas.", "properties": {"work of separation": {"bar": "missed, with an error in a change of 1.18 J/m², against a bar of 0.45 and 1.44 for predicting no change", "least_change_taken_as_resolved": "1.45 J/m²"}, "contact potential": {"bar": "missed, with an error in a change of 0.41 eV, against a bar of 0.30 and 0.82 for predicting no change", "least_change_taken_as_resolved": "0.45 eV"}}}, "warnings": ["Nothing tests how far the two crystals would react in time, or whether this interface could be grown. Other faces, endings or oxygen contents can give very different values."], "caution": "Some of these results are doubtful; see the notes after them.", "substrate": {"formula": "VB", "space_group": "Cmcm", "lattice_lengths_A": [3.031, 7.999, 2.955], "face": "(010)", "cells_in_the_ending": 1, "outer_planes_before_relaxing": "V, B at 0.7 Å, B at 1.7 Å, V at 2.4 Å", "on_the_relaxed_bare_face": "each element's outermost atom lies at a depth of 0.0 Å for V and 0.6 Å for B", "bare_work_function_eV": 4.0}, "film": {"formula": "W5Si3", "space_group": "I4/mcm", "lattice_lengths_A": [9.595, 9.595, 4.925], "face": "(100)", "cells_in_the_ending": 1, "outer_planes_before_relaxing": "W₂, Si₂ at 1.0 Å, W₂ at 1.9 Å, W₂Si₂ at 2.7 Å", "on_the_relaxed_bare_face": "each element's outermost atom lies at a depth of 0.0 Å for W and 0.6 Å for Si", "note": "The lattice lengths are the unstrained crystal's, and the bare levels the strained film's.", "bare_work_function_eV": 4.44}, "fit": "2 cells of W₅Si₃(100) on 10 of VB(010), with [010] along [10-3], in 89.6 Å² and 216 atoms; the film is strained by −1.9% and −3.5% in the plane and +2.2% along its normal", "values": {"work_of_separation_J_per_m2": 4.18, "shortest_distance_across_A": 2.15, "contact_potential_eV": 0.45}, "standard_errors": {}, "definitions": {"work_of_separation_J_per_m2": "The energy to part the interface into two relaxed slabs, with the film still strained.", "shortest_distance_across_A": "The shortest distance between an atom of the substrate and one of the film.", "contact_potential_eV": "The film's work function less the substrate's, on the bare faces that join."}, "search": ["the learned potential PET-MAD, with D3's dispersion, relaxed 32 placings of 2 pairs of endings, and has a work of separation of 3.67 J/m² for this one", "VB ends, before relaxing and in one cell of its face, in V, B at 0.7 Å, B at 1.7 Å, V at 2.4 Å", "W₅Si₃ ends, before relaxing and in one cell of its face, in W₂, Si₂ at 1.0 Å, W₂ at 1.9 Å, W₂Si₂ at 2.7 Å"], "other_endings": ["in the same DFT with VB ending in B, V at 0.7 Å, V at 2.3 Å, B at 3.0 Å, which ranks 1.59 J/m² behind: contact potential −0.93 eV and work of separation 2.91 J/m², with a bare work function of 5.37 eV for VB and W–B nearest across (its joined cell's furthest atom, of Si, moved 0.65 Å)"], "bonding": "shortest distance across 2.15 Å (Si–B, the film's atom first); contacts within 1.17 times their covalent radii and 0.7 Å of both atoms' shortest: Si–B 2.2 per nm² at 2.15 Å, W–B 4.5 per nm² at 2.36–2.45 Å, W–V 17.9 per nm² at 2.40–3.02 Å, Si–V 13.4 per nm² at 2.44–2.89 Å", "structure": {"cell_A": [[-8.866, 3.031, 0.0], [-2.955, -9.092, 0.0], [0.0, 0.0, 40.32]], "symbols": "V B B V V B B V V B B V V B B V V B B V V B B V V B B V V B B V V B B V V B B V V B B V V B B V V B B V V B B V V B B V V B B V V B B V V B B V V B B V V B B V V B B V V B B V V B B V V B B V V B B V V B B V V B B V V B B V V B B V V B B V W W Si Si W W W W Si Si W W Si Si W W W W Si Si W W W W Si Si W W Si Si W W W W Si Si W W W W Si Si W W Si Si W W W W Si Si W W W W Si Si W W Si Si W W W W Si Si W W W W Si Si W W Si Si W W W W Si Si W W W W Si Si W W Si Si W W", "substrate_atoms": 120, "positions_from_the_learned_potential_A": [[-6.65, -6.06, 6.98], [-8.13, -4.55, 7.55], [-6.65, -4.55, 8.56], [-8.13, -3.03, 9.24], [-6.65, -4.55, 10.88], [-8.13, -6.06, 11.54], [-6.65, -6.06, 12.55], [-8.13, -4.55, 13.21], [-6.65, -6.06, 14.84], [-8.12, -4.53, 15.51], [-6.6, -4.57, 16.48], [-8.11, -3.09, 17.24], [-6.65, -3.03, 6.98], [-8.13, -1.52, 7.55], [-6.65, -1.52, 8.56], [-8.13, 0.0, 9.24], [-6.65, -1.51, 10.88], [-8.13, -3.03, 11.54], [-6.65, -3.03, 12.55], [-8.13, -1.52, 13.22], [-6.64, -3.04, 14.85], [-8.14, -1.53, 15.57], [-6.65, -1.57, 16.49], [-8.08, -0.06, 17.28], [-6.65, -0.0, 6.98], [-8.13, 1.51, 7.55], [-6.65, 1.52, 8.56], [-11.08, -6.06, 9.24], [-6.65, 1.52, 10.88], [-8.13, 0.0, 11.54], [-6.65, -0.0, 12.55], [-8.13, 1.52, 13.22], [-6.68, 0.01, 14.86], [-8.15, 1.51, 15.58], [-6.7, 1.55, 16.48], [-11.05, -6.06, 17.26], [-3.69, -6.06, 6.98], [-5.17, -4.55, 7.55], [-3.69, -4.55, 8.56], [-5.17, -3.03, 9.24], [-3.69, -4.55, 10.88], [-5.17, -6.06, 11.54], [-3.69, -6.06, 12.55], [-5.16, -4.55, 13.21], [-3.66, -6.07, 14.84], [-5.14, -4.59, 15.5], [-3.65, -4.58, 16.47], [-5.04, -3.03, 17.09], [-3.69, -3.03, 6.98], [-5.17, -1.52, 7.55], [-3.69, -1.52, 8.56], [-5.17, 0.0, 9.24], [-3.69, -1.51, 10.88], [-5.17, -3.03, 11.54], [-3.69, -3.03, 12.55], [-5.17, -1.52, 13.21], [-3.66, -3.03, 14.86], [-5.17, -1.51, 15.48], [-3.69, -1.46, 16.49], [-5.29, 0.0, 17.09], [-3.69, -0.0, 6.98], [-5.17, 1.51, 7.55], [-6.65, -7.58, 8.56], [-8.13, -6.06, 9.24], [-6.65, -7.58, 10.88], [-5.17, 0.0, 11.54], [-3.69, 0.0, 12.55], [-5.18, 1.52, 13.21], [-3.7, 0.02, 14.85], [-5.2, 1.56, 15.5], [-6.7, -7.54, 16.48], [-8.22, -5.92, 17.17], [-9.61, -3.03, 6.98], [-2.22, -4.55, 7.55], [-9.61, -1.52, 8.56], [-2.22, -3.03, 9.24], [-9.6, -1.51, 10.88], [-2.22, -6.06, 11.54], [-9.6, -3.03, 12.55], [-2.21, -4.55, 13.22], [-9.61, -3.02, 14.87], [-2.19, -4.54, 15.58], [-9.62, -1.52, 16.58], [-2.26, -2.97, 17.28], [-9.61, -0.0, 6.98], [-2.22, -1.52, 7.55], [-0.74, -1.52, 8.56], [-2.22, 0.0, 9.24], [-0.74, -1.51, 10.88], [-2.22, -3.03, 11.54], [-9.6, -0.0, 12.55], [-2.21, -1.51, 13.22], [-9.6, 0.0, 14.91], [-2.2, -1.5, 15.57], [-0.73, -1.51, 16.58], [-2.23, 0.06, 17.24], [-0.74, -0.0, 6.98], [-5.17, -7.58, 7.55], [-3.69, -7.58, 8.56], [-5.17, -6.06, 9.24], [-3.69, -7.58, 10.88], [-2.22, 0.0, 11.54], [-0.74, 0.0, 12.55], [-5.17, -7.58, 13.21], [-0.73, -0.01, 14.87], [-5.17, -7.59, 15.51], [-3.65, -7.61, 16.5], [-5.07, -6.2, 17.17], [-9.61, -6.06, 6.98], [-11.08, -4.55, 7.55], [-9.61, -4.55, 8.56], [-2.22, -6.06, 9.24], [-9.6, -4.55, 10.88], [-11.08, -6.06, 11.54], [-9.6, -6.06, 12.55], [-11.08, -4.55, 13.21], [-9.63, -6.05, 14.84], [-11.08, -4.55, 15.55], [-9.65, -4.51, 16.5], [-2.24, -6.05, 17.26], [-4.94, -2.84, 33.33], [-5.38, -0.17, 33.34], [-3.08, -0.95, 32.66], [-7.25, -2.07, 32.67], [-7.17, 0.43, 31.63], [-3.15, -3.45, 31.62], [-4.43, 0.76, 30.9], [-5.16, -1.51, 30.9], [-8.86, 2.28, 31.31], [-9.6, 0.0, 31.26], [-2.31, -1.21, 30.22], [-8.01, -1.81, 30.22], [-6.32, 0.13, 29.28], [-4.01, -3.16, 29.27], [-8.62, 0.94, 28.86], [-1.71, -3.96, 28.86], [-6.21, -2.42, 28.25], [-4.12, -0.6, 28.25], [-8.47, -1.63, 27.73], [-1.86, -1.39, 27.73], [-3.55, -3.33, 26.85], [-6.78, 0.31, 26.85], [-9.6, 0.0, 26.08], [-8.86, 2.28, 26.09], [-5.16, -1.51, 26.09], [-4.43, 0.76, 26.08], [-7.52, -1.96, 25.33], [-2.81, -1.06, 25.32], [-2.6, -3.66, 24.46], [-7.73, 0.63, 24.46], [-4.87, -2.89, 23.93], [-5.46, -0.13, 23.93], [-0.97, -1.68, 23.32], [-9.36, -1.34, 23.32], [-3.28, -0.91, 22.92], [-7.05, -2.11, 22.93], [-7.24, 0.51, 21.98], [-3.09, -3.52, 21.98], [-4.32, 0.73, 21.28], [-5.17, -1.51, 21.29], [-8.82, 2.28, 20.95], [-9.6, 0.0, 20.98], [-2.33, -1.26, 20.64], [-9.4, -6.41, 20.42], [-6.38, 0.27, 19.54], [-5.06, -7.84, 19.54], [-7.33, -7.3, 18.81], [-3.94, -0.91, 18.82], [-6.42, -7.38, 33.33], [-6.86, -4.72, 33.34], [-4.56, -5.5, 32.66], [-8.72, -6.61, 32.67], [-8.65, -4.11, 31.63], [-4.63, -8.0, 31.62], [-5.91, -3.78, 30.9], [-6.64, -6.06, 30.9], [-10.34, -2.27, 31.31], [-11.07, -4.54, 31.26], [-3.79, -5.76, 30.22], [-9.49, -6.35, 30.22], [-7.8, -4.41, 29.28], [-5.49, -7.7, 29.27], [-10.1, -3.61, 28.86], [-3.19, -8.5, 28.86], [-7.68, -6.96, 28.25], [-5.6, -5.15, 28.25], [-9.95, -6.18, 27.73], [-3.34, -5.93, 27.73], [-5.02, -7.87, 26.85], [-8.26, -4.24, 26.85], [-11.08, -4.54, 26.08], [-10.34, -2.27, 26.09], [-6.64, -6.06, 26.09], [-5.9, -3.78, 26.08], [-9.0, -6.51, 25.33], [-4.28, -5.6, 25.32], [-4.07, -8.22, 24.45], [-9.22, -3.9, 24.46], [-6.33, -7.41, 23.93], [-6.96, -4.7, 23.92], [-2.47, -6.23, 23.3], [-10.81, -5.88, 23.29], [-4.77, -5.43, 22.84], [-8.52, -6.68, 22.84], [-8.79, -4.09, 21.99], [-4.49, -8.02, 21.98], [-6.0, -3.75, 21.28], [-6.64, -6.06, 21.22], [-10.37, -2.28, 20.96], [-11.07, -4.54, 20.81], [-3.88, -5.71, 20.42], [-8.0, -1.76, 20.64], [-8.23, -4.26, 19.54], [-3.95, -3.3, 19.54], [-6.4, -2.12, 18.82], [-5.97, -4.82, 18.82]], "relaxed_positions_A": [[-6.65, -6.06, 6.98], [-8.13, -4.55, 7.55], [-6.65, -4.55, 8.56], [-8.13, -3.03, 9.24], [-6.65, -4.55, 10.88], [-8.13, -6.06, 11.54], [-6.65, -6.06, 12.55], [-8.13, -4.55, 13.22], [-6.65, -6.06, 14.87], [-8.13, -4.56, 15.55], [-6.66, -4.57, 16.54], [-8.16, -3.04, 17.23], [-6.65, -3.03, 6.98], [-8.13, -1.52, 7.55], [-6.65, -1.52, 8.56], [-8.13, 0.0, 9.24], [-6.65, -1.51, 10.88], [-8.13, -3.03, 11.54], [-6.65, -3.03, 12.55], [-8.13, -1.52, 13.23], [-6.66, -3.05, 14.86], [-8.15, -1.52, 15.58], [-6.65, -1.55, 16.51], [-8.06, -0.07, 17.31], [-6.65, 0.0, 6.98], [-8.13, 1.51, 7.55], [-6.65, 1.52, 8.56], [-11.08, -6.06, 9.24], [-6.65, 1.52, 10.88], [-8.13, 0.0, 11.54], [-6.65, 0.0, 12.55], [-8.13, 1.52, 13.23], [-6.66, -0.0, 14.86], [-8.14, 1.5, 15.59], [-6.67, 1.51, 16.49], [-11.07, -6.06, 17.29], [-3.69, -6.06, 6.98], [-5.17, -4.55, 7.55], [-3.69, -4.55, 8.56], [-5.17, -3.03, 9.24], [-3.69, -4.55, 10.88], [-5.17, -6.06, 11.54], [-3.69, -6.06, 12.55], [-5.17, -4.55, 13.22], [-3.67, -6.06, 14.86], [-5.17, -4.57, 15.52], [-3.67, -4.54, 16.49], [-5.13, -3.05, 17.11], [-3.69, -3.03, 6.98], [-5.17, -1.52, 7.55], [-3.69, -1.52, 8.56], [-5.17, 0.0, 9.24], [-3.69, -1.51, 10.88], [-5.17, -3.03, 11.54], [-3.69, -3.03, 12.55], [-5.17, -1.52, 13.21], [-3.68, -3.03, 14.86], [-5.17, -1.52, 15.49], [-3.69, -1.48, 16.51], [-5.21, 0.02, 17.11], [-3.69, 0.0, 6.98], [-5.17, 1.51, 7.55], [-6.65, -7.58, 8.56], [-8.13, -6.06, 9.24], [-6.65, -7.58, 10.88], [-5.17, 0.0, 11.54], [-3.69, 0.0, 12.55], [-5.17, 1.52, 13.22], [-3.68, 0.02, 14.86], [-5.17, 1.54, 15.52], [-6.64, -7.56, 16.54], [-8.16, -6.1, 17.24], [-9.61, -3.03, 6.98], [-2.22, -4.55, 7.55], [-9.61, -1.52, 8.56], [-2.22, -3.03, 9.24], [-9.6, -1.51, 10.88], [-2.22, -6.06, 11.54], [-9.6, -3.03, 12.55], [-2.21, -4.55, 13.23], [-9.62, -3.02, 14.88], [-2.21, -4.53, 15.59], [-9.62, -1.49, 16.59], [-2.29, -2.96, 17.31], [-9.61, 0.0, 6.98], [-2.22, -1.52, 7.55], [-0.74, -1.52, 8.56], [-2.22, 0.0, 9.24], [-0.74, -1.51, 10.88], [-2.22, -3.03, 11.54], [-9.6, 0.0, 12.55], [-2.21, -1.52, 13.23], [-9.6, 0.0, 14.9], [-2.2, -1.51, 15.58], [-0.72, -1.54, 16.59], [-2.18, 0.01, 17.23], [-0.74, 0.0, 6.98], [-5.17, -7.58, 7.55], [-3.69, -7.58, 8.56], [-5.17, -6.06, 9.24], [-3.69, -7.58, 10.88], [-2.22, 0.0, 11.54], [-0.74, 0.0, 12.55], [-5.17, -7.57, 13.22], [-0.73, -0.01, 14.88], [-5.16, -7.56, 15.55], [-3.68, -7.56, 16.5], [-5.13, -6.02, 17.24], [-9.61, -6.06, 6.98], [-11.08, -4.55, 7.55], [-9.61, -4.55, 8.56], [-2.22, -6.06, 9.24], [-9.6, -4.55, 10.88], [-11.08, -6.06, 11.54], [-9.6, -6.06, 12.55], [-11.08, -4.55, 13.23], [-9.63, -6.07, 14.86], [-11.08, -4.55, 15.58], [-9.62, -4.56, 16.5], [-2.23, -6.06, 17.29], [-4.94, -2.84, 33.37], [-5.38, -0.17, 33.37], [-3.09, -0.95, 32.7], [-7.25, -2.07, 32.71], [-7.18, 0.43, 31.67], [-3.16, -3.46, 31.66], [-4.43, 0.76, 30.93], [-5.17, -1.51, 30.94], [-8.86, 2.27, 31.35], [-9.6, -0.0, 31.29], [-2.32, -1.22, 30.25], [-8.02, -1.81, 30.26], [-6.32, 0.13, 29.31], [-4.02, -3.16, 29.31], [-8.62, 0.94, 28.9], [-1.72, -3.96, 28.9], [-6.21, -2.42, 28.29], [-4.13, -0.6, 28.28], [-8.47, -1.64, 27.76], [-1.87, -1.39, 27.76], [-3.55, -3.33, 26.88], [-6.79, 0.3, 26.88], [-9.6, -0.0, 26.12], [-8.86, 2.27, 26.12], [-5.17, -1.51, 26.12], [-4.43, 0.76, 26.12], [-7.53, -1.96, 25.36], [-2.81, -1.06, 25.36], [-2.59, -3.67, 24.46], [-7.75, 0.64, 24.46], [-4.85, -2.88, 23.96], [-5.49, -0.14, 23.96], [-1.01, -1.69, 23.35], [-9.33, -1.34, 23.35], [-3.32, -0.93, 22.93], [-7.02, -2.09, 22.94], [-7.23, 0.48, 21.96], [-3.11, -3.5, 21.96], [-4.38, 0.74, 21.35], [-5.17, -1.51, 21.24], [-8.74, 2.27, 20.95], [-9.6, 0.0, 20.94], [-2.29, -1.19, 20.65], [-9.28, -6.28, 20.36], [-6.15, 0.5, 19.41], [-3.78, -7.63, 18.65], [-6.44, -7.45, 18.98], [-3.91, -1.06, 18.82], [-6.42, -7.38, 33.37], [-6.86, -4.72, 33.37], [-4.57, -5.5, 32.7], [-8.73, -6.62, 32.71], [-8.65, -4.11, 31.67], [-4.63, -8.0, 31.66], [-5.91, -3.79, 30.93], [-6.65, -6.06, 30.94], [-10.34, -2.27, 31.35], [-11.08, -4.55, 31.29], [-3.79, -5.76, 30.25], [-9.5, -6.36, 30.26], [-7.8, -4.42, 29.31], [-5.5, -7.71, 29.31], [-10.1, -3.61, 28.9], [-3.19, -8.51, 28.9], [-7.69, -6.97, 28.29], [-5.61, -5.15, 28.28], [-9.95, -6.18, 27.76], [-3.35, -5.94, 27.76], [-5.03, -7.88, 26.88], [-8.27, -4.24, 26.88], [-11.08, -4.55, 26.12], [-10.34, -2.27, 26.12], [-6.65, -6.06, 26.12], [-5.91, -3.79, 26.12], [-9.0, -6.51, 25.36], [-4.29, -5.61, 25.36], [-4.06, -8.21, 24.46], [-9.23, -3.91, 24.46], [-6.33, -7.43, 23.97], [-6.96, -4.68, 23.97], [-2.47, -6.22, 23.33], [-10.82, -5.9, 23.33], [-4.73, -5.41, 22.89], [-8.56, -6.71, 22.89], [-8.72, -4.09, 21.94], [-4.57, -8.03, 21.94], [-5.96, -3.77, 21.35], [-6.65, -6.06, 21.41], [-10.46, -2.27, 20.95], [-11.08, -4.54, 21.0], [-4.01, -5.84, 20.36], [-8.05, -1.84, 20.65], [-9.51, -4.49, 18.65], [-4.19, -3.53, 19.41], [-6.43, -1.97, 18.82], [-6.86, -4.68, 18.98]], "largest_force_eV_per_A": 0.032}, "notes_on_the_results": {"warnings": ["The joined cell has rearranged, moving an atom of Si in W₅Si₃ by 2.0 Å, and another search could end elsewhere.", "The crystals have begun to react or mix, and the values include that. These atoms have lost at least half of their shortest bonds to their own crystal, and are bonded to the other: 2 Si of W₅Si₃ (from W to B)."]}, "run_times": ["structure search with the learned potential PET-MAD and D3 (216 atoms): 440 s on 16 vCPUs (AMD EPYC).", "r²SCAN+rVV10 relaxation of a slab in our DFT code, 5 runs (96 to 216 atoms): 80 to 1,071 s each on 16 vCPUs (Intel Xeon).", "r²SCAN+rVV10 single point of a slab in our DFT code, 2 runs (216 atoms): 251 to 425 s each on 60 vCPUs (AMD EPYC, Intel Xeon).", "r²SCAN+rVV10 single point of a slab in our DFT code, 3 runs (96 to 120 atoms): 76 to 208 s each on 16 vCPUs (Intel Xeon)."]}